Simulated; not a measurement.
{"formula": "ZrCoSb", "space_group": "F-43m", "property": "relaxed structure and ground state", "method": {"name": "revTPSS", "program": "VASP 6.6.1", "in_general": "The crystal is relaxed with density functional theory in VASP, a plane-wave PAW code, using revTPSS, a meta-GGA functional, with spin. DFT starts from a learned potential's guess (PET-MAD or PET-OMat) where that lies near the starting structure, and from the starting structure too where the guess goes far. A few collinear magnetic orders are tried wherever a moment survives, and the relaxation keeps the starting symmetry unless such an order lowers it. All this is at 0 K, for perfectly ordered crystals, without zero-point energy, spin–orbit coupling, a Hubbard U or long-range dispersion forces. VASP gives the energies, forces and stresses, and our own optimiser moves the atoms and the cell, with the stress corrected for the finite cutoff.", "caveats": ["In our tests this functional took one or more elements, which it isn't run on, to energies that seem too low by over 0.1 eV per atom. A compound could do the same."]}, "values": {"volume_Å3_per_atom": 18.26, "density_g_per_cm3": 8.24, "formation_energy_eV_per_atom": -0.778, "band_gap_eV": 1.05, "least_direct_gap_eV": 1.76, "magnetic_order": "none"}, "structure": {"cell": {"a": 6.029}, "sites": [["Zr", "4a", 0, 0, 0], ["Co", "4c", 0.25, 0.25, 0.25], ["Sb", "4b", 0.5, 0.5, 0.5]], "relaxed_in": "revTPSS", "starting_structure": "a calculated one from the Open Quantum Materials Database", "before_relaxation": {"space_group": "F-43m", "cell": {"a": 6.069}, "sites": [["Zr", "4a", 0, 0, 0], ["Co", "4c", 0.25, 0.25, 0.25], ["Sb", "4b", 0.5, 0.5, 0.5]]}}, "notes_on_the_results": {"notes": ["Relaxed ZrCoSb: space group F-43m, 3 atoms in the primitive cell, 18.26 Å³ per atom, 8.24 g/cm³", "Neighbours: Zr has 4 Co at 2.61 Å and 6 Sb at 3.01 Å. Co has 4 Sb at 2.61 Å and 4 Zr at 2.61 Å. Sb has 4 Co at 2.61 Å and 6 Zr at 3.01 Å.", "Formation energy: −0.778 eV per atom, from hcp Zr (space group P6_3/mmc), ferromagnetic hcp Co (space group P6_3/mmc) and rhombohedral Sb (space group R-3m).", "Magnetism: no moments survive from a start with parallel spins.", "Band gap (revTPSS): 1.05 eV, indirect, from L to X. The least direct gap is 1.76 eV, at a point near k = (1, 0.12, 0.02). Here k is in the reciprocal axes of the conventional cell."]}, "run_times": {"this_calculation": ["The learned potential PET-OMat, first guess at the structure, which DFT may not use (3 atoms): 7 s on 4 vCPUs (Intel Xeon).", "VASP, revTPSS single point, 2 runs (3 atoms): 54 s (7×7×7 k-mesh) and 64 s (5×5×5 k-mesh, spin-polarised, light settings) on 4 vCPUs (AMD EPYC).", "The learned potential PET-OMat, finite-difference Hessian to precondition DFT's relaxation, 2 runs (3 atoms): 8 to 16 s each on 4 vCPUs.", "VASP, revTPSS relaxation, 2 runs (3 atoms, 3 steps): 2.0 min (5×5×5 k-mesh) and 2.1 min (7×7×7 k-mesh) on 4 vCPUs (AMD EPYC).", "VASP, revTPSS single point with band energies (3 atoms, 6×6×6 k-mesh, bands at 92 k-points): 3.6 min on 4 vCPUs (Intel Xeon).", "Together these used 41 vCPU-minutes."]}}